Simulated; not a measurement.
{"material": "amorphous SiO₂/largely crystalline HfO₂ with an oxide layer of Pa", "family": "dipole layers between amorphous silica and largely crystalline hafnia", "design": {"dopant": "Pa", "codopant": null, "share": 50}, "added_cations_1e14_per_cm2": {"Pa": 7.26}, "method": "Learned potentials made this structure. NEP89 quenched the two films, and PET-MAD relaxed them, and then, with every mass set to 25 u, melted the middle of the stack at 5000 K, held it at 3200 K for 4.5 ps, cooled it to 1400 K in 9 ps and then to 100 K, and relaxed it. r²SCAN at 500 eV (PAW, Γ point, dipole correction) then relaxed it for up to 12 steps, towards 0.12 eV/Å. Atoms tagged 0 stayed where the potentials put them, and those tagged 2 moved as one body. The undoped stacks' and crystalline oxides' values were calculated beforehand in the DFT code, with the same PAW files. A threshold shift is the vacuum step of a blank, which is the same stack with a layer of HfO₂, less this stack's.", "check_against_measurements": "This method missed its check: for six elements, differences between mean shifts were 0.32 V off, where 0.25 was allowed and predicting no change gives 0.44. That supports a large change's direction, and not its size. The other quantities are unchecked. No measured shift was compared for Pa.", "limits": "There is no silicon channel, gate metal or fixed charge, and the layer was put at the interface by hand. The potentials have no explicit long-range electrostatics. PET-MAD's energies favour large dipoles more than r²SCAN's do, so it probably exaggerates differences between layers. The slab's free faces can set its gap. The melt's height is fixed by an assumed volume for each oxide, which the added thickness mostly repeats.", "note": "This is one small glass. Its step scatters from glass to glass by 0.6 to 1.2 V, depending on the layer, so only the mean of many is a prediction. A state's shares are as the DFT code divides it among the atoms, and another division would give other shares.", "zero_of_the_shifts": "The blank only adds HfO₂ to HfO₂, which should shift nothing, yet its vacuum step lies 0.26 ± 0.05 V from that of the stack with no layer, for an unknown cause. So the zero of these shifts is unsure by about that much, and those from the blank were mostly more negative than the measured ones.", "threshold_shift_of_all_cells_V": {"mean": -0.263, "standard_error": 0.056, "cells": 127, "mean_from_the_stack_with_no_layer": 0.001}, "r2SCAN": {"vacuum_step_hafnia_less_silica_eV": -0.332, "slab_gap_eV": 3.135, "highest_filled_state_shares": {"O": 0.88, "Si": 0.0, "Hf": 0.02, "Pa": 0.09}, "lowest_empty_state_shares": {"O": 0.1, "Si": 0.0, "Hf": 0.0, "Pa": 0.9}, "threshold_shift_V": -0.464, "largest_force_left_eV_per_angstrom": 0.116, "dopants": {"Pa": {"effective_coordination_number": 5.21, "oxygen_bond_angstrom": 2.167, "share_of_its_oxygens_on_Si": 0.26, "share_of_its_oxygens_on_Hf": 0.45}}, "Si_O_Si_bridges": 42, "oxygens_on_one_Si": 11, "O_O_bonds": 0}, "structure_from_the_learned_potentials": {"cell_angstrom": [10.5, 10.5, 30.0], "elements": "O Si O O Si O O O Si O O O Si Si O O Si O O Si Si Si O O O O O O O Si Si O O Si O Si Si O Si O O O O O O O Si O O Si O Si O Si O Si O O O Si O O O Si O O Si Si O O O O O O Hf O O Hf O Hf O Hf O O Hf O O O O O O Hf O O Hf Hf O O Hf O Hf O O O O O O Hf Hf Hf O Hf O Hf Hf O Hf O O O O Hf O O O Hf Hf O O Hf O O O Hf O O Hf O O O Hf O O O O O O Pa O Pa Pa Pa Pa O Pa O O O O O O O O Pa O O O O Pa O O O", "tags": "1110100111100111100000000110110111001101000010001111101001101001000010112221222212112121221121211111221121111122211211221122122112221211122212211111111111111111111111111111", "positions_angstrom": [[3.079, 9.64, 11.589], [8.729, 4.694, 17.258], [6.069, 6.265, 9.109], [5.727, 4.44, 7.438], [4.96, 6.713, 11.904], [9.86, 3.636, 6.038], [4.069, 10.345, 7.777], [10.142, 5.991, 12.626], [0.602, 1.967, 12.029], [6.796, 3.842, 9.766], [10.323, 7.806, 14.754], [3.89, 1.062, 5.434], [5.192, 7.603, 6.222], [6.023, 1.023, 11.067], [0.702, 5.295, 10.252], [3.224, 5.728, 9.162], [1.688, 6.246, 9.415], [2.062, 2.992, 5.787], [9.553, 6.292, 6.196], [6.739, 4.906, 8.596], [4.602, 10.347, 6.232], [10.162, 10.208, 6.664], [0.714, 2.523, 7.975], [4.682, 3.587, 5.35], [3.867, 2.398, 7.693], [6.813, 8.162, 15.279], [2.069, 1.386, 12.421], [0.279, 1.008, 5.867], [8.842, 2.214, 9.265], [8.547, 8.691, 9.455], [3.622, 2.554, 6.073], [1.925, 7.615, 10.28], [7.187, 2.118, 11.458], [0.562, 6.881, 13.673], [6.201, 0.14, 6.399], [4.479, 6.776, 9.066], [2.504, 8.144, 11.742], [0.463, 1.49, 10.45], [4.22, 1.172, 8.719], [3.103, 1.112, 9.888], [7.399, 4.626, 5.462], [4.439, 8.884, 5.524], [8.222, 4.952, 7.909], [5.248, 6.187, 5.428], [5.66, 1.187, 9.472], [1.017, 6.368, 7.904], [5.783, 4.693, 5.846], [9.318, 7.638, 8.532], [1.264, 8.035, 12.742], [10.398, 4.792, 11.586], [5.444, 5.152, 14.842], [3.192, 0.741, 11.482], [4.109, 2.814, 14.63], [8.778, 4.847, 6.363], [4.653, 1.397, 11.908], [7.301, 9.563, 6.902], [8.658, 9.953, 6.123], [5.79, 2.96, 17.183], [3.608, 7.277, 12.67], [10.303, 7.266, 7.288], [6.487, 10.088, 11.524], [10.142, 0.188, 8.218], [4.367, 7.405, 7.593], [8.043, 3.053, 10.406], [7.586, 9.566, 8.504], [0.325, 8.695, 6.634], [10.347, 1.604, 8.986], [0.586, 2.57, 6.359], [8.976, 4.131, 11.137], [6.732, 8.081, 6.5], [8.684, 8.696, 10.969], [4.578, 7.533, 10.484], [8.725, 9.421, 22.635], [5.225, 6.698, 22.835], [1.726, 8.172, 24.22], [3.324, 0.149, 20.893], [3.467, 1.777, 24.644], [10.472, 0.336, 23.114], [5.218, 4.169, 22.638], [10.472, 5.585, 23.121], [3.322, 1.579, 17.198], [5.228, 8.172, 24.225], [4.86, 5.574, 18.831], [4.845, 7.064, 16.869], [6.973, 0.334, 23.121], [3.442, 5.47, 21.087], [6.971, 1.774, 24.649], [6.68, 3.215, 19.878], [10.475, 9.468, 24.587], [1.723, 6.698, 22.832], [9.043, 2.42, 19.618], [8.503, 4.098, 20.53], [1.722, 1.448, 22.828], [2.382, 9.726, 15.273], [8.719, 2.921, 24.225], [1.889, 4.232, 20.495], [3.733, 3.18, 20.066], [4.808, 9.645, 16.712], [7.208, 1.825, 18.436], [8.509, 3.031, 17.116], [1.72, 2.92, 24.222], [6.978, 9.468, 24.598], [1.37, 2.412, 19.875], [1.581, 0.111, 18.742], [3.475, 7.028, 24.644], [7.352, 5.461, 16.941], [2.382, 7.518, 16.56], [5.216, 4.546, 20.467], [1.641, 9.258, 20.349], [5.165, 9.682, 20.36], [10.472, 1.773, 24.645], [3.473, 5.585, 23.119], [8.724, 6.698, 22.833], [10.306, 6.747, 19.455], [0.001, 1.471, 18.504], [8.722, 1.451, 22.832], [3.19, 6.829, 18.312], [1.093, 8.084, 18.631], [3.477, 9.47, 24.596], [10.476, 7.026, 24.649], [10.491, 0.074, 20.89], [8.809, 9.482, 20.491], [5.23, 9.419, 22.639], [5.223, 1.447, 22.835], [8.618, 7.845, 19.392], [8.726, 8.172, 24.222], [6.972, 5.584, 23.123], [5.233, 0.82, 19.176], [9.024, 5.092, 18.852], [3.472, 0.334, 23.118], [6.963, 4.216, 24.599], [1.729, 9.419, 22.635], [6.118, 8.617, 19.002], [5.219, 2.922, 24.224], [7.0, 10.334, 21.044], [3.495, 8.298, 19.771], [3.197, 1.468, 19.182], [8.714, 4.171, 22.641], [6.977, 7.024, 24.65], [1.72, 4.169, 22.638], [5.401, 4.961, 16.857], [10.465, 4.216, 24.595], [3.468, 4.219, 24.596], [7.855, 3.677, 13.948], [8.554, 0.141, 18.798], [5.055, 5.114, 11.946], [6.963, 0.574, 16.815], [7.186, 9.088, 13.324], [0.1, 3.02, 14.851], [5.775, 3.642, 13.517], [4.072, 8.271, 15.262], [8.849, 1.954, 14.785], [7.194, 8.822, 17.266], [8.412, 10.284, 14.395], [0.664, 9.11, 16.326], [7.004, 5.427, 21.054], [6.436, 1.655, 14.4], [6.288, 7.334, 12.554], [0.127, 7.989, 20.971], [0.781, 3.576, 12.16], [1.664, 5.58, 18.998], [10.432, 5.148, 20.963], [10.055, 5.266, 16.543], [1.443, 4.266, 15.97], [3.25, 4.912, 16.865], [9.247, 8.502, 16.983], [10.27, 0.597, 16.567], [0.88, 2.954, 17.455], [4.863, 1.21, 15.878], [9.833, 1.454, 12.845], [1.553, 5.809, 14.401], [5.076, 9.661, 14.044]]}, "structure_after_r2SCAN": {"cell_angstrom": [10.5, 10.5, 30.0], "elements": "O Si O O Si O O O Si O O O Si Si O O Si O O Si Si Si O O O O O O O Si Si O O Si O Si Si O Si O O O O O O O Si O O Si O Si O Si O Si O O O Si O O O Si O O Si Si O O O O O O Hf O O Hf O Hf O Hf O O Hf O O O O O O Hf O O Hf Hf O O Hf O Hf O O O O O O Hf Hf Hf O Hf O Hf Hf O Hf O O O O Hf O O O Hf Hf O O Hf O O O Hf O O Hf O O O Hf O O O O O O Pa O Pa Pa Pa Pa O Pa O O O O O O O O Pa O O O O Pa O O O", "tags": "1110100111100111100000000110110111001101000010001111101001101001000010112221222212112121221121211111221121111122211211221122122112221211122212211111111111111111111111111111", "positions_angstrom": [[3.052, 9.675, 11.585], [8.591, 4.735, 17.047], [6.076, 6.27, 9.103], [5.727, 4.44, 7.438], [4.909, 6.753, 11.852], [9.86, 3.636, 6.038], [4.069, 10.345, 7.777], [10.049, 5.971, 12.624], [0.608, 2.007, 11.995], [6.787, 3.831, 9.75], [10.337, 7.907, 14.645], [3.89, 1.062, 5.434], [5.192, 7.603, 6.222], [6.024, 1.034, 11.029], [0.703, 5.405, 10.27], [3.232, 5.725, 9.179], [1.705, 6.287, 9.393], [2.062, 2.992, 5.787], [9.553, 6.292, 6.196], [6.739, 4.906, 8.596], [4.602, 10.347, 6.232], [10.162, 10.208, 6.664], [0.714, 2.523, 7.975], [4.682, 3.587, 5.35], [3.867, 2.398, 7.693], [6.766, 8.246, 15.197], [2.067, 1.422, 12.406], [0.279, 1.008, 5.867], [8.834, 2.195, 9.237], [8.505, 8.652, 9.461], [3.622, 2.554, 6.073], [1.966, 7.715, 10.144], [7.189, 2.129, 11.43], [0.512, 6.904, 13.592], [6.201, 0.14, 6.399], [4.479, 6.776, 9.066], [2.454, 8.185, 11.652], [0.481, 1.486, 10.433], [4.22, 1.172, 8.719], [3.097, 1.127, 9.875], [7.399, 4.626, 5.462], [4.439, 8.884, 5.524], [8.222, 4.952, 7.909], [5.248, 6.187, 5.428], [5.669, 1.209, 9.439], [1.017, 6.368, 7.904], [5.783, 4.693, 5.846], [9.318, 7.638, 8.532], [1.158, 7.998, 12.553], [10.383, 4.823, 11.55], [5.384, 5.187, 14.652], [3.189, 0.773, 11.469], [4.165, 2.816, 14.398], [8.778, 4.847, 6.363], [4.658, 1.434, 11.862], [7.301, 9.563, 6.902], [8.658, 9.953, 6.123], [5.661, 2.999, 17.01], [3.533, 7.303, 12.586], [10.303, 7.266, 7.288], [6.49, 10.103, 11.471], [10.142, 0.188, 8.218], [4.367, 7.405, 7.593], [8.048, 3.05, 10.37], [7.586, 9.566, 8.504], [0.325, 8.695, 6.634], [10.347, 1.604, 8.986], [0.586, 2.57, 6.359], [8.991, 4.152, 11.039], [6.732, 8.081, 6.5], [8.602, 8.6, 10.983], [4.599, 7.601, 10.44], [8.551, 9.482, 22.398], [5.051, 6.759, 22.597], [1.552, 8.233, 23.983], [3.156, 0.215, 20.655], [3.293, 1.837, 24.407], [10.298, 0.396, 22.877], [5.044, 4.229, 22.4], [10.298, 5.645, 22.884], [3.203, 1.725, 16.956], [5.053, 8.232, 23.987], [4.763, 5.652, 18.626], [4.763, 7.114, 16.679], [6.799, 0.395, 22.884], [3.266, 5.528, 20.843], [6.797, 1.834, 24.412], [6.511, 3.271, 19.69], [10.301, 9.528, 24.35], [1.549, 6.758, 22.595], [8.842, 2.448, 19.43], [8.332, 4.16, 20.316], [1.548, 1.509, 22.591], [2.299, 9.733, 15.018], [8.545, 2.981, 23.988], [1.72, 4.291, 20.255], [3.566, 3.292, 19.741], [4.595, 9.711, 16.538], [7.033, 1.857, 18.292], [8.36, 3.081, 16.907], [1.546, 2.981, 23.984], [6.804, 9.528, 24.36], [1.238, 2.416, 19.753], [1.463, 0.16, 18.482], [3.301, 7.089, 24.407], [7.222, 5.525, 16.761], [2.32, 7.662, 16.417], [5.056, 4.61, 20.254], [1.485, 9.33, 20.116], [5.003, 9.75, 20.157], [10.298, 1.834, 24.408], [3.299, 5.646, 22.882], [8.55, 6.759, 22.596], [10.16, 6.802, 19.211], [-0.135, 1.538, 18.392], [8.548, 1.512, 22.595], [3.114, 6.878, 18.128], [0.908, 8.18, 18.408], [3.303, 9.531, 24.358], [10.302, 7.086, 24.411], [10.311, 0.144, 20.598], [8.645, 9.504, 20.289], [5.056, 9.479, 22.402], [5.049, 1.508, 22.598], [8.43, 7.891, 19.117], [8.552, 8.232, 23.985], [6.798, 5.644, 22.885], [5.08, 0.892, 18.956], [8.887, 5.131, 18.634], [3.298, 0.395, 22.881], [6.789, 4.277, 24.361], [1.555, 9.48, 22.397], [5.97, 8.677, 18.844], [5.045, 2.983, 23.986], [6.842, 10.426, 20.814], [3.329, 8.363, 19.571], [3.067, 1.55, 18.93], [8.54, 4.231, 22.403], [6.803, 7.085, 24.412], [1.546, 4.23, 22.401], [5.274, 5.013, 16.649], [10.291, 4.277, 24.358], [3.294, 4.28, 24.358], [7.864, 3.759, 13.832], [8.356, 0.123, 18.588], [5.026, 5.163, 11.801], [6.793, 0.583, 16.669], [7.189, 9.09, 13.276], [0.112, 2.997, 14.761], [5.797, 3.674, 13.355], [3.987, 8.348, 15.1], [8.791, 2.003, 14.699], [7.199, 8.856, 17.2], [8.402, 10.349, 14.246], [0.621, 9.226, 16.225], [6.85, 5.499, 20.813], [6.496, 1.79, 14.309], [6.186, 7.378, 12.589], [-0.07, 8.058, 20.724], [0.812, 3.616, 12.065], [1.509, 5.675, 18.768], [10.268, 5.22, 20.724], [9.916, 5.299, 16.319], [1.333, 4.303, 15.873], [3.142, 4.978, 16.699], [9.19, 8.579, 16.791], [10.164, 0.687, 16.436], [0.697, 3.091, 17.417], [4.83, 1.239, 15.726], [9.804, 1.541, 12.775], [1.524, 5.858, 14.31], [5.093, 9.789, 13.968]]}, "run_times": ["melt and quench of 2 cells with the learned potential PET-MAD, 64 runs (172 atoms): 2,159 to 5,336 s each on 4 vCPUs (AMD EPYC, Intel Xeon).", "r²SCAN relaxation, 128 runs (172 atoms): 265 to 5,356 s each on 16 vCPUs (AMD EPYC, Intel Xeon).", "HSE06 single point, 4 runs (172 atoms): 489 to 1,378 s each on 16 vCPUs (AMD EPYC, Intel Xeon)."]}